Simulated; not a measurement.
{"formula": "Sc2PdSi3", "space_group": "P6/mmm", "property": "electric field gradients and quadrupole couplings", "method": {"name": "r²SCAN", "program": "our DFT code", "known_error": "In our tests on 74 crystals, 83 quadrupole couplings of various elements lay typically 10% from the measured ones, and within 25% four times in five, though small ones can be far off."}, "notes": ["The gradients are for atoms at rest. Vzz is the tensor's principal value of largest size. A coupling is the size of eQVzz/h, for the isotope's tabulated quadrupole moment Q (Stone, IAEA, INDC(NDS)-0833, 2021). A site's number counts its element's sites in the structure's order.", "The gradient at Pd is what is left of large parts that cancel. In our repeats of gradients over 0.3 × 10²¹ V/m² that passed our other checks, our DFT code's and VASP's sizes differed by over a quarter at 3 of 36 sites of Pd and 12 of 55 of Pt."], "caution": "Some of these results are doubtful; see the notes after them.", "structure": {"cell": {"a": 7.99, "c": 3.73}, "sites": [["Sc", "1a", 0, 0, 0], ["Sc", "3f", 0.5, 0, 0], ["Pd", "2d", "1/3", "2/3", 0.5], ["Si", "6m", 0.1657, 0.3314, 0.5]], "relaxed_in": "r²SCAN", "starting_structure": "a guess, made by putting other elements into another crystal's structure, and relaxing or resizing it with learned potentials"}, "values": {"sites": {"Sc1": {"Vzz_1e21_V_per_m2": 0.25, "asymmetry": 0.0, "Vzz_axis": "along c", "isotope": "45Sc", "quadrupole_coupling_size_MHz": 1.32, "highest_NQR_line_MHz": 0.283}, "Sc2": {"Vzz_1e21_V_per_m2": 2.3, "asymmetry": 0.57, "Vzz_axis": "at right angles to c", "isotope": "45Sc", "quadrupole_coupling_size_MHz": 12.2, "highest_NQR_line_MHz": 2.53}, "Pd": {"Vzz_1e21_V_per_m2": 3.83, "asymmetry": 0.0, "isotope": "105Pd", "quadrupole_coupling_size_MHz": 61.1, "highest_NQR_line_MHz": 18.3}, "Si": {"Vzz_1e21_V_per_m2": -1.62, "asymmetry": 0.06}}}, "ground_state": {"method": "r²SCAN", "program": "our DFT code", "energy_above_hull_meV_per_atom": 46, "magnetic_order": "none"}, "notes_on_the_results": {"notes": ["At Sc1, a coarser mesh of k-points changes the gradient by 5%.", "At Pd and Si, a coarser mesh of k-points may change the gradient by up to a quarter, or by 0.04 × 10²¹ V/m² where it is small.", "The remaining notes are on the crystal's structure and ground state.", "Learned potentials relaxed some other structures of this formula and put them higher, and DFT didn't calculate them, so one may still be lower."]}, "run_times": {"this_property": ["Our DFT code, r²SCAN single point with electric field gradients (12 atoms, 1,088 k-points): 6 s on 16 vCPUs (AMD EPYC).", "Our DFT code, r²SCAN single point with electric field gradients (12 atoms, 637 k-points): 24 s on 4 vCPUs (Intel Xeon).", "Together these used 3.2 vCPU-minutes."]}}